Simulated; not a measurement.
{"formula": "Ca2Sc3Sn4", "space_group": "P2_1/c", "property": "Bader charges", "method": {"name": "r²SCAN, with Bader's analysis of the density", "program": "our DFT code", "known_error": "In our tests on over 100 crystals, our DFT code's and VASP's mean charges of an element differed by 0.01 e in the median, and by about 0.3 e at most, in perchlorates, where our DFT code's match a calculation with all the electrons."}, "notes": ["A Bader charge is not an oxidation state: in a salt it's usually smaller, and in an alloy it also counts how the atoms share the space.", "Our own script averages the atoms' charges, and gives any maximum of the density on a bond between two like atoms of a non-metal or metalloid to those atoms.", "Electrons between the atoms, as in an electride, count as an atom's unless the density has a maximum there.", "The values leave out spin–orbit coupling."], "caution": "The crystal's structure or ground state is in some doubt; see the notes after the results.", "values": {"mean_charges_e": {"Ca": 1.36, "Sc": 1.45, "Sn": -1.77}, "mean_basin_volumes_Å3": {"Ca": 15.3, "Sc": 13.5, "Sn": 40.9}}, "structure": {"cell": {"a": 7.96, "b": 8.088, "c": 7.656, "beta": 107.77}, "sites": [["Ca", "4e", 0.3119, 0.1786, 0.44], ["Sc", "2a", 0, 0, 0], ["Sc", "4e", 0.2515, 0.6658, 0.2488], ["Sn", "4e", 0.0017, 0.1312, 0.6364], ["Sn", "4e", 0.4124, 0.5393, 0.64]], "relaxed_in": "r²SCAN", "starting_structure": "a calculated one from the Alexandria database"}, "ground_state": {"method": "r²SCAN", "program": "our DFT code", "energy_above_hull_meV_per_atom": 0, "magnetic_order": "ferromagnetic", "kind_of_order_is_decided_in_this_method": false}, "notes_on_the_results": {"notes": ["The remaining notes are on the crystal's structure and ground state.", "The magnetic order is undecided, since the lowest states are too close to rank with confidence. DFT often gives a metal weak moments that the real one lacks, so this one's may not be real."]}, "run_times": {"this_property": ["Our DFT code, r²SCAN single point with Bader charges (18 atoms, 224 k-points, spin-polarised): 2.4 min on 16 vCPUs (AMD EPYC)."]}}